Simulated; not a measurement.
{"formula": "CaLa2F8", "space_group": "C2/m", "property": "phonon spectrum", "method": {"name": "harmonic phonons by finite displacements in r²SCAN", "program": "The DFT code for the forces and phonopy 4.13 for the interpolation, with our own scripts for the force constants and sums", "known_error": "In our tests of r²SCAN on insulators without moments, the highest optical frequency at Γ, without any longitudinal shift, was typically 1.3% from the measured one (91 crystals) and the entropy at 298 K 1.2% (62), with nine in ten within about 6 and 4%, but one soft polar mode was 30% too low."}, "notes": ["The force constants are from frozen waves at 6 distinct wavevectors, on a superlattice that is at least 8 Å across.", "The LO–TO splitting is from Born charges and ε∞ found by perturbation theory with r²SCAN.", "The optical frequencies at Γ are without the shift of the longitudinal modes.", "On a superlattice under 10 Å across the displacements may be off by 5% or more, since it has few of the long waves on which they rest.", "The sums over the modes are given whether or not the crystal survives to each temperature, and leave out anharmonicity and thermal expansion.", "An instability between the calculated wavevectors could be missed, as could a weak one to a uniform strain.", "The Debye temperature is that of a Debye spectrum with the same mean frequency, and can lie far from the usual one, which rests on the sound waves.", "The dispersion's lines are in the reciprocal axes of the conventional cell, and run from Γ up to the wave that doubles the primitive cell. A point with * is interpolated, which is least sure for the lowest branches, and can make a real mode imaginary. At ζ = 0 the longitudinal modes have their shift for that direction. On a superlattice under 10 Å across, a low mode with * can be off by half or more, as one was in our test of HfVGe.", "Wavevectors q are in the reciprocal axes of the conventional cell.", "The remaining notes are on the crystal's structure and ground state.", "The gap of a halide in r²SCAN is typically 25 to 35% too narrow, by our tests."], "structure": {"cell": {"a": 14.123, "b": 4.007, "c": 5.624, "beta": 111.75}, "sites": [["Ca", "2a", 0, 0, 0], ["La", "4i", 0.3327, 0, 0.3287], ["F", "4i", 0.0959, 0, 0.4321], ["F", "4i", 0.1662, 0, 0.9574], ["F", "4i", 0.2879, 0, 0.6953], ["F", "4i", 0.4791, 0, 0.2151]], "relaxed_in": "r²SCAN", "starting_structure": "a calculated one from the Alexandria database"}, "values": {"has_imaginary_modes": false, "highest_frequency_cm-1": 481, "optical_frequencies_at_gamma_cm-1": [65, 102, 117, 132, 132, 140, 179, 181, 196, 209, 216, 219, 224, 226, 234, 235, 260, 269, 283, 285, 290, 300, 327, 333, 340, 345, 346, 350, 421, 423], "highest_longitudinal_frequency_at_gamma_cm-1": 481, "frequencies_at_zone_boundary_cm-1": {"q = (0, 0, 1/2)": [52, 72, 84, 91, 93, 105, 119, 125, 137, 167, 174, 190, 193, 202, 216, 238, 241, 243, 249, 270, 274, 278, 288, 299, 312, 343, 348, 349, 352, 363, 399, 431, 452], "q = (1, 0, 1/2)": [61, 76, 81, 86, 91, 108, 117, 123, 165, 167, 177, 185, 187, 202, 217, 233, 238, 242, 249, 250, 267, 282, 294, 296, 311, 344, 348, 349, 356, 357, 407, 424, 463], "q = (1, 0, 0)": [65, 67, 73, 84, 88, 108, 126, 137, 139, 165, 180, 188, 197, 208, 210, 226, 243, 255, 257, 271, 278, 280, 283, 292, 316, 338, 342, 343, 350, 366, 412, 427, 437], "q = (1/2, 1/2, 0)": [66, 69, 99, 115, 122, 135, 141, 142, 168, 171, 171, 185, 197, 203, 212, 226, 235, 241, 246, 249, 265, 266, 295, 302, 306, 319, 347, 347, 351, 375, 404, 418, 424], "q = (1/2, 1/2, 1/2)": [67, 75, 93, 96, 120, 126, 145, 155, 160, 172, 180, 193, 194, 208, 219, 219, 239, 240, 245, 246, 266, 272, 291, 296, 298, 326, 330, 352, 359, 376, 402, 418, 428]}, "dispersion_cm-1": {"(ζ, 0, 0)": {"ζ = 0": [0, 0, 0, 102, 108, 117, 132, 133, 140, 179, 181, 202, 209, 218, 219, 224, 226, 235, 253, 269, 283, 285, 290, 300, 321, 333, 340, 345, 345, 350, 418, 421, 442], "ζ = 1/2*": [36, 40, 52, 93, 108, 114, 127, 134, 137, 175, 180, 193, 202, 214, 215, 223, 233, 247, 255, 274, 278, 283, 286, 297, 315, 339, 340, 344, 350, 356, 415, 425, 440], "ζ = 1": [65, 67, 73, 84, 88, 108, 126, 137, 139, 165, 180, 188, 197, 208, 210, 226, 243, 255, 257, 271, 278, 280, 283, 292, 316, 338, 342, 343, 350, 366, 412, 427, 437]}, "(0, ζ, 0)": {"ζ = 0": [0, 0, 0, 65, 102, 117, 132, 133, 140, 181, 196, 209, 216, 218, 219, 224, 226, 234, 260, 269, 283, 285, 290, 300, 327, 333, 336, 340, 345, 346, 421, 423, 451], "ζ = 1/2*": [62, 72, 102, 117, 118, 138, 139, 141, 167, 171, 172, 184, 195, 204, 211, 230, 235, 238, 242, 252, 257, 282, 286, 296, 313, 317, 346, 347, 352, 375, 403, 421, 421], "ζ = 1": [65, 67, 73, 84, 88, 108, 126, 137, 139, 165, 180, 188, 197, 208, 210, 226, 243, 255, 257, 271, 278, 280, 283, 292, 316, 338, 342, 343, 350, 366, 412, 427, 437]}, "(0, 0, ζ)": {"ζ = 0": [0, 0, 0, 71, 102, 117, 132, 140, 142, 179, 181, 197, 209, 219, 224, 226, 233, 235, 253, 269, 277, 283, 290, 300, 326, 329, 333, 340, 345, 350, 400, 421, 476], "ζ = 1/4*": [42, 52, 64, 84, 98, 111, 122, 129, 141, 165, 173, 199, 200, 211, 219, 227, 238, 245, 250, 268, 272, 281, 300, 302, 309, 335, 343, 346, 350, 355, 406, 418, 467], "ζ = 1/2": [52, 72, 84, 91, 93, 105, 119, 125, 137, 167, 174, 190, 193, 202, 216, 238, 241, 243, 249, 270, 274, 278, 288, 299, 312, 343, 348, 349, 352, 363, 399, 431, 452]}}, "density_of_states": {"bin_width_cm-1": 25, "percent_of_modes": [0, 1, 4, 6, 6, 6, 7, 8, 8, 9, 8, 8, 5, 7, 6, 1, 6, 2, 1, 0]}, "mean_frequency_cm-1": 236, "mean_frequency_by_element_cm-1": {"Ca": 204, "La": 141, "F": 263}, "debye_temperature_of_the_mean_frequency_K": 452, "widest_gap_cm-1": 17, "branch_groups": [{"branches": 30, "range_cm-1": [0, 382], "kinetic_energy_percent": {"F": 71, "La": 20}}, {"branches": 3, "range_cm-1": [399, 481], "kinetic_energy_percent": {"F": 92}}], "zero_point_energy_meV_per_atom": 43.9, "vibrational_free_energy_meV_per_atom": {"50 K": 44, "100 K": 41, "200 K": 28, "298 K": 6, "600 K": -105, "1000 K": -309}, "vibrational_entropy_J_per_K_mol_atoms": {"50 K": 1.9, "100 K": 7.1, "200 K": 17.9, "298 K": 26.2, "600 K": 42.6, "1000 K": 55.1}, "isochoric_heat_capacity_J_per_K_mol_atoms": {"50 K": 4.2, "100 K": 11.4, "200 K": 19.4, "298 K": 22.1, "600 K": 24.2, "1000 K": 24.7}, "isochoric_specific_heat_at_298_K_J_per_g_K": 0.517, "mean_on_site_force_constant_N_per_m": {"Ca": 112, "La": 218, "F": 88}, "rms_displacement_along_one_axis_at_298_K_Å": {"Ca": 0.089, "La": 0.079, "F": 0.11}, "rms_displacement_along_one_axis_at_0_K_Å": {"Ca": 0.049, "La": 0.034, "F": 0.064}, "rms_displacement_by_axis_at_298_K_Å": {"Ca": {"a": 0.094, "b": 0.092, "c": 0.081}, "La": {"a": 0.083, "b": 0.067, "c": 0.08}, "F": {"a": 0.117, "b": 0.099, "c": 0.112}}}, "ground_state": {"method": "r²SCAN", "program": "dft", "energy_above_hull_meV_per_atom": 32, "magnetic_order": "none"}, "notes_on_the_results": {"notes": ["The zone's boundary is listed only where a wave doubles the cell. The softest mode there has 77% of its kinetic energy on La and 18% on F. La moves furthest."]}, "run_times": {"this_property": ["r²SCAN single point, 97 runs: from 8 s (11 atoms, 72 k-points) to 33 s (22 atoms, 36 k-points) on 4 vCPUs, summing to 37 min.", "r²SCAN DFPT permittivity and Born charges with their ground state (11 atoms, 64 k-points, further k-points of its own for the field's response): 9 s on 16 vCPUs (AMD EPYC).", "phonopy, phonon spectrum and thermal properties from given force constants (11 atoms): 5 s on 4 vCPUs (AMD EPYC).", "phonopy, phonon density of states from given force constants (11 atoms): 3 s on 4 vCPUs (AMD EPYC).", "phonopy, phonon dispersion from given force constants (11 atoms): 2 s on 4 vCPUs (AMD EPYC).", "Together these used 2.5 vCPU-hours."]}}